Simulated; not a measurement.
{"formula": "C17H17N3Zn", "space_group": "C2/c", "property": "orbital make-up of the electronic states", "method": {"name": "r²SCAN+rVV10, with Löwdin's projections of the states", "program": "our DFT code", "known_error": "In our tests on 61 crystals, our DFT code and VASP agreed within 0.05 eV on a centre and 1 point on a share nine times in ten, but another choice of orbitals often changes a share by 10 to 60% of itself, and typically moves a centre by 0.1 eV, or by 0.3 for an early metal's d and 0.7 for a metal's p."}, "notes": ["Our DFT code projects the states on free atoms' orbitals, made orthogonal by Löwdin's method, and our own script averages over energy, so counts and shares are approximate.", "A shell's centre is the mean energy of the middle 80% of its filled states, over all its element's atoms, and its marks are the means around their 10% and 90% points. Its count includes its share of the bonds, so a formally empty shell has one too.", "In our tests against measurement (in arXiv:1505.05245 and arXiv:2007.11150), r²SCAN put the d states of Zn and Cd 1.6 to 3.2 eV too high.", "Energies are from the valence-band top, and states are counted down to −12 eV, or −17 for Zn 3d. A shell may have gaps between its marks, so its centre is a mean and needn't be a level. Weight in a distant band can pull a mark far out, and the centre too.", "The shares of the highest filled and the lowest empty state are means over any states that are degenerate with them. Those within 0.3 eV can differ, since a flatter band nearby can outweigh that state.", "The rest of the states lies in shells that aren't named, such as most elements' outer s, or in no orbital, as between the atoms. Most metals' empty p shells aren't projected on, so their neighbours' counts and shares take in part of that weight."], "caution": "Some of these results are doubtful; see the notes after them.", "values": {"filled_shells": {"N 2p": {"electrons_per_atom": 3.4, "centre_eV": -4.66, "lower_mark_eV": -9.1, "upper_mark_eV": -1.7}, "H 1s": {"electrons_per_atom": 0.7, "centre_eV": -6.51, "lower_mark_eV": -11.6, "upper_mark_eV": -3.5}, "Zn 3d": {"electrons_per_atom": 9.9, "centre_eV": -4.39, "lower_mark_eV": -4.9, "upper_mark_eV": -2.8}, "C 2p": {"electrons_per_atom": 2.8, "centre_eV": -5.32, "lower_mark_eV": -9.4, "upper_mark_eV": -1.7}}, "shares_within_0.3_eV_of_the_valence_band_top_percent": {"C 2p": 78, "Zn 3d": 6, "H 1s": 2, "N 2p": 1, "the rest": 13}, "shares_within_0.3_eV_of_the_conduction_band_bottom_percent": {"C 2p": 73, "N 2p": 22, "the rest": 4}, "shares_of_the_highest_filled_state_percent": {"C 2p": 80, "Zn 3d": 6, "H 1s": 2, "N 2p": 1, "the rest": 12}, "shares_of_the_lowest_empty_state_percent": {"C 2p": 62, "N 2p": 31, "H 1s": 1, "Zn 3d": 1, "the rest": 6}}, "structure": {"cell": {"a": 17.254, "b": 8.924, "c": 11.658, "beta": 128.33}, "sites": [["N", "4e", 0, 0.0274, 0.25], ["N", "8f", 0.0928, 0.192, 0.1812], ["H", "4e", 0, 0.5951, 0.25], ["H", "8f", 0.0878, 0.2642, 0.6782], ["H", "8f", 0.0962, 0.3841, 0.5162], ["H", "8f", 0.1352, 0.4749, 0.4267], ["H", "8f", 0.1298, 0.4019, 0.157], ["H", "8f", 0.1514, 0.1379, 0.6123], ["H", "8f", 0.1806, 0.295, 0.4992], ["H", "8f", 0.2277, 0.3094, 0.0812], ["H", "8f", 0.2375, 0.0297, 0.0576], ["Zn", "4e", 0, 0.2741, 0.25], ["C", "4e", 0, 0.7166, 0.25], ["C", "8f", 0.0479, 0.0485, 0.7116], ["C", "8f", 0.0494, 0.2048, 0.7104], ["C", "8f", 0.0991, 0.0435, 0.1717], ["C", "8f", 0.1142, 0.3653, 0.4419], ["C", "8f", 0.1379, 0.2825, 0.1489], ["C", "8f", 0.1499, 0.0183, 0.6256], ["C", "8f", 0.1922, 0.2303, 0.1059], ["C", "8f", 0.1976, 0.0767, 0.0934]], "relaxed_in": "r²SCAN+rVV10", "starting_structure": "a measured one from the Crystallography Open Database"}, "ground_state": {"method": "r²SCAN+rVV10", "program": "our DFT code", "energy_above_hull_meV_per_atom": 199, "magnetic_order": "none"}, "notes_on_the_results": {"notes": ["What a shell has below the lowest energy that is counted, as in the 2s bands of N, O and F, is left out, so its count can be short. That limit may run through a band here, so the marks and centres of H 1s may depend on it.", "The remaining notes are on the crystal's structure and ground state.", "Its volume ends 5% smaller than in the measured structure from which it began. The calculation leaves out thermal and zero-point expansion.", "In our tests on crystals of molecules, so narrow a gap in r²SCAN+rVV10 was typically 25 to 40% narrower than HSE06's, which may itself be too narrow."]}, "run_times": {"this_property": ["Our DFT code, r²SCAN+rVV10 single point with density of states (76 atoms, 4×4×4 k-mesh, 8×8×8 k-mesh for the density of states): 2.8 min on 16 vCPUs (AMD EPYC)."]}}